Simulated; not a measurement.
{"conductor": "TiSi2 (C54)", "space_group": "Fddd", "boundary": "(131) twin boundary", "disorientation_deg": 67, "guest": "Ni in place of Si", "series": ["The resistance that guests add to the (131) twin boundary of TiSi2 (C54)", "The resistance that Ni adds to conductors' grain boundaries"], "method": "Landauer transmission at zero bias between two semi-infinite perfect crystals, from plane-wave PAW DFT in our DFT code, in r²SCAN, PBEsol and LAK (the meta-GGA of Lebeda, Aschebrock and Kümmel), all on one structure. The junction's potential comes from a slab of 132 atoms, with about 15 Å or more of each crystal, k-points that span 38 Å or more, a Gaussian smearing of 0.1 eV and no search for lower electronic states. Each crystal's potential comes from a bulk run of its own. The plane waves fade out smoothly around 480 eV in r²SCAN, 360 eV in PBEsol and 570 eV in LAK. The conductance per area, G, is averaged over the electrons' energies at 300 K, with the atoms at rest, and is summed over 821 inequivalent k-points in r²SCAN, which the program refined. With G₁ and G₂ the perfect crystals' ballistic conductances, the specific resistance is 1/G − (1/G₁ + 1/G₂)/2, a formula that takes the arriving electrons' directions to be randomised. 1 fΩ m² is 10⁻¹⁵ Ω m². Those sizes and methods are of the cell with 2.74 guests per nm². The clean boundary has the same cutoffs, in its own repeat.", "structure_found_by": "The clean boundary is flat, ordered and at 0 K. 1,175 trials on interatomic potentials, ranked by the learned potential PET-MAD, proposed its forms, at the crystal's own composition. r²SCAN relaxed the best in a periodic bicrystal, whose boundaries are about 14 Å apart, and this is the lowest that ended soundly, or the simplest that ties with it. It was then set between two perfect crystals at r²SCAN's lattice, which were held at the offset of that bicrystal's grains, and r²SCAN relaxed the 21 Å between them again, in a slab with about 7 Å or more of each. At 1.37 guests per nm², a learned potential proposed the guest's sites, r²SCAN relaxed 7 of them, and the lowest sound one was taken. Each denser cell starts from that site in a smaller repeat, with no new search, so it needn't be the lowest form at its coverage, and whether it would form wasn't calculated. Every cell was relaxed as a bicrystal with guests at one of its two boundaries, whose grains could part and slide, and then between perfect crystals as the clean one was. The guests are an ordered array, and not a random one. The dilute guest had no moment over 0.1 μB, so no cell has spin.", "tests": "On 15 ordered grain boundaries in 11 conductors, 25 Å of each crystal in the slab changed the resistance by at most 0.5%. Relaxing a region about 10 Å thicker around each of those boundaries changed its resistance by at most 2%. As a second code, SIESTA with TBtrans repeated 200 of our smaller ordered boundaries in PBEsol, on the same structures and by the same formula. Of those, 95 had a guest, and 183 were drawn at random. It gave no result on 2 more. Our DFT code's whole resistance differed from SIESTA's by a median 1.3%, and by at most 20%. In seven null tests, in which the guest was the host's own atom in a shaken supercell, the resistance came within 1.5% of the clean boundary's, and our margin for a real change is twice that. Without the refined run, what the guests add in the main method moved by a median 0.2% of the clean boundary's resistance, and by at most 3%, in 51 cells of 19 cases. A null test at copper's coherent twin was then 3.6% off, so without that run the margin is 7% at a boundary that reflects under a tenth.", "lab_check": "We found no usable measurement of what a known amount of an impurity adds to a boundary's resistance. On elemental metals' clean boundaries this method missed its lab check, as in earlier studies, since real polycrystals resisted up to several times as much.", "the_dilute_site": {"about": "In r²SCAN, PBEsol and RPBE, on r²SCAN's structures, scaled to each method's lattice, at a fixed length and at 0 K. A negative energy favours the boundary over the guest's lowest such site in the bulk. In 20 tests, twice the area moved such an energy by about 0.04 eV on average (3 to 6% of the mean size), and by 0.2 eV at most. The lab check above isn't of these energies.", "sort": "in place of Si", "distance_from_the_boundary's_plane_A": 0.42, "segregation_energy_eV": {"r²SCAN": -1.24, "PBEsol": -1.2, "RPBE": -1.08}}, "by_coverage": [{"guests_per_nm2": 1.37, "guests'_spacing_along_their_rows_and_between_those_A": [8.3, 8.8], "doubts": ["Some of these results are doubtful; see the notes after them."], "results": {"r²SCAN": {"specific_resistance_fOhm_m2": 1.86, "conductance_per_fOhm_m2": 0.2892, "perfect_crystal's_ballistic_conductance_per_fOhm_m2": 0.624, "percent_of_channels_reflected": 53.7, "program's_estimate_of_the_k_sum's_error_in_the_conductance_percent": 0.7}, "PBEsol": {"specific_resistance_fOhm_m2": 1.85, "conductance_per_fOhm_m2": 0.2898, "perfect_crystal's_ballistic_conductance_per_fOhm_m2": 0.623, "percent_of_channels_reflected": 53.5, "program's_estimate_of_the_k_sum's_error_in_the_conductance_percent": 0.7}, "LAK": {"specific_resistance_fOhm_m2": 1.83, "conductance_per_fOhm_m2": 0.2927, "perfect_crystal's_ballistic_conductance_per_fOhm_m2": 0.628, "percent_of_channels_reflected": 53.4, "program's_estimate_of_the_k_sum's_error_in_the_conductance_percent": 0.7}}, "clean_boundary's_specific_resistance_fOhm_m2": {"r²SCAN": 1.94, "PBEsol": 1.92, "LAK": 1.91}, "added_resistance_fOhm_m2": {"r²SCAN": -0.09, "PBEsol": -0.07, "LAK": -0.08}, "added_as_percent_of_the_clean": {"r²SCAN": -4, "PBEsol": -4, "LAK": -4}, "agreement": "All 3 methods with a value have it lower the resistance, by 4%.", "in_r²SCAN": {"guest's_neighbours_within_1.25_times_its_shortest_bonds_A": {"Si": [2.32, 2.34, 2.4, 2.44, 2.48], "Ti": [2.52, 2.69, 2.72]}, "widening_over_the_clean_boundary_A": -0.04, "grains'_slide_from_the_start_A": 0.09, "largest_change_in_a_distance_under_3.5_A_from_the_start_A": 0.06, "guest's_Bader_charge_e": -0.68}, "notes_on_the_results": {"doubts": ["In r²SCAN and PBEsol and LAK this cell or the clean one lacks the second, refined self-consistent run, so their difference is less sure."]}}, {"guests_per_nm2": 2.74, "guests'_spacing_along_their_rows_and_between_those_A": [4.9, 7.5], "doubts": ["Some of these results are doubtful; see the notes after them."], "results": {"r²SCAN": {"specific_resistance_fOhm_m2": 1.95, "conductance_per_fOhm_m2": 0.2812, "perfect_crystal's_ballistic_conductance_per_fOhm_m2": 0.624, "percent_of_channels_reflected": 54.9, "program's_estimate_of_the_k_sum's_error_in_the_conductance_percent": 0.7}, "PBEsol": {"specific_resistance_fOhm_m2": 1.93, "conductance_per_fOhm_m2": 0.2825, "perfect_crystal's_ballistic_conductance_per_fOhm_m2": 0.623, "percent_of_channels_reflected": 54.7, "program's_estimate_of_the_k_sum's_error_in_the_conductance_percent": 0.7}, "LAK": {"specific_resistance_fOhm_m2": 1.94, "conductance_per_fOhm_m2": 0.2835, "perfect_crystal's_ballistic_conductance_per_fOhm_m2": 0.628, "percent_of_channels_reflected": 54.9, "program's_estimate_of_the_k_sum's_error_in_the_conductance_percent": 0.7}}, "clean_boundary's_specific_resistance_fOhm_m2": {"r²SCAN": 1.94, "PBEsol": 1.92, "LAK": 1.91}, "added_resistance_fOhm_m2": {"r²SCAN": 0.01, "PBEsol": 0.01, "LAK": 0.03}, "added_as_percent_of_the_clean": {"r²SCAN": 1, "PBEsol": 1, "LAK": 1}, "agreement": "The change is within our margin of 3% in every method.", "in_r²SCAN": {"guest's_neighbours_within_1.25_times_its_shortest_bonds_A": {"Si": [2.36, 2.43, 2.43, 2.49, 2.5, 2.97], "Ti": [2.54, 2.7, 2.75]}, "widening_over_the_clean_boundary_A": -0.04, "grains'_slide_from_the_start_A": 0.25, "largest_change_in_a_distance_under_3.5_A_from_the_start_A": 0.27, "guest's_Bader_charge_e": -0.6}, "notes_on_the_results": {"doubts": ["In r²SCAN and PBEsol and LAK this cell or the clean one lacks the second, refined self-consistent run, so their difference is less sure."]}}], "the_boundary": {"about": "In r²SCAN, for the clean boundary in the periodic bicrystal. A bond joins unlike atoms within 3.47 Å. An atom is disturbed if its neighbours lie, as a root mean square, over a tenth of the shortest bond from their places in either grain.", "lattice_constants_A": [4.779, 8.228, 8.521], "energy_J_m2": 0.543, "excess_volume_A3_per_A2": -0.03, "repeat's_area_A2": 36.6, "the_boundary's_plane_is": "no mirror or glide plane", "disturbed_atoms_per_nm2": 32.8, "net_bonds_missing_per_nm2": 2.7, "shortest_distances_A": {"bicrystal": {"Si–Si": 2.42, "Si–Ti": 2.49, "Ti–Ti": 3.11}, "bulk": {"Si–Si": 2.52, "Si–Ti": 2.55, "Ti–Ti": 3.19}}}, "structure_at_2.74_guests_per_nm2": {"guest's_place_among_the_atoms_between_counted_from_0": 30, "repeat_in_the_plane_A": [[4.885, 0.0, 0.0], [1.3787, 7.4844, 0.0]], "lower_crystal": {"fills_the_heights_below_A": 2.97, "vectors_A": [[-4.885, 0.0, 0.0], [-1.3787, -7.4844, 0.0], [-2.5475, -3.482, 2.2912]], "atoms_A": [["Ti", 2.497, 3.422, 12.421], ["Ti", 3.771, 4.033, 9.557], ["Si", 5.045, 3.908, 5.576], ["Si", 5.045, 5.378, 7.81], ["Si", 3.771, 2.506, 7.237], ["Si", 3.771, 5.559, 11.877]]}, "atoms_between_A": [["Si", 3.876, 4.858, 3.233], ["Ti", 5.046, 2.383, 3.257], ["Si", 2.705, 7.391, 3.289], ["Si", 1.433, 5.995, 4.952], ["Ti", 2.603, 3.514, 4.981], ["Si", 3.77, 1.041, 5.008], ["Si", 1.328, 1.376, 5.518], ["Ti", 3.876, 6.383, 5.542], ["Si", 5.047, 3.909, 5.571], ["Si", 3.772, 2.508, 7.234], ["Ti", 0.056, 0.033, 7.271], ["Si", 2.603, 5.042, 7.296], ["Si", 5.049, 5.38, 7.812], ["Ti", 1.327, 2.907, 7.844], ["Si", 2.497, 0.424, 7.867], ["Si", 2.604, 6.501, 9.531], ["Ti", 3.776, 4.036, 9.552], ["Si", 4.945, 1.551, 9.58], ["Si", 2.502, 1.906, 10.084], ["Ti", 5.047, 6.897, 10.129], ["Si", 1.33, 4.424, 10.17], ["Ti", 1.26, 0.562, 11.847], ["Si", 4.908, 3.041, 11.921], ["Si", 3.773, 5.611, 11.951], ["Si", 3.701, 0.917, 12.318], ["Si", 1.354, 5.867, 12.36], ["Ti", 2.46, 3.428, 12.426], ["Ti", 4.888, 4.62, 14.134], ["Si", 3.764, 7.041, 14.156], ["Si", 1.047, 2.123, 14.161], ["Ni", 1.357, 7.362, 14.18], ["Ti", 3.496, 1.946, 14.736], ["Si", 2.431, 4.454, 14.789], ["Si", 3.752, 5.789, 16.352], ["Ti", 1.236, 0.777, 16.39], ["Si", 4.881, 3.238, 16.478], ["Si", 3.687, 0.347, 16.871], ["Ti", 1.299, 5.389, 16.902], ["Si", 2.443, 2.938, 16.964], ["Si", 4.899, 1.75, 18.655], ["Si", 2.569, 6.714, 18.694], ["Ti", 3.735, 4.236, 18.714], ["Si", 5.011, 6.372, 19.21], ["Ti", 2.462, 1.368, 19.227], ["Si", 1.291, 3.842, 19.279], ["Si", 2.565, 5.242, 20.935], ["Ti", 4.9, 0.225, 20.964], ["Si", 3.73, 2.701, 20.997], ["Si", 1.288, 2.367, 21.502], ["Ti", 5.003, 4.843, 21.53], ["Si", 3.837, 7.321, 21.554], ["Si", 3.73, 1.233, 23.223], ["Ti", 2.565, 3.712, 23.253], ["Si", 1.393, 6.188, 23.276]], "upper_crystal": {"fills_the_heights_above_A": 23.539, "vectors_A": [[4.885, 0.0, 0.0], [1.3787, 7.4844, 0.0], [2.5475, 3.482, 2.2912]], "atoms_A": [["Ti", 3.836, 4.32, 26.116], ["Ti", 2.562, 3.71, 23.252], ["Si", 1.289, 3.834, 19.272], ["Si", 1.289, 2.364, 21.506], ["Si", 2.562, 5.236, 20.933], ["Si", 2.562, 2.183, 25.572]]}}, "run_times": ["r²SCAN relaxation between two leads, in our DFT code (90 atoms): 16 s on one H200.", "r²SCAN relaxation of a bicrystal and its third vector, in our DFT code, 2 runs (144 atoms): 149 to 221 s each on 32 vCPUs (AMD EPYC, Intel Xeon).", "r²SCAN relaxation between two leads, in our DFT code (180 atoms): 239 s on 32 vCPUs (AMD EPYC).", "r²SCAN transmission in our DFT code, 3 runs (132 to 264 atoms): 1,044 to 3,263 s each on 32 vCPUs (AMD EPYC, Intel Xeon).", "PBEsol transmission in our DFT code (264 atoms): 3,381 s on 32 vCPUs (Intel Xeon).", "LAK transmission in our DFT code, 2 runs (132 to 264 atoms): 2,499 to 3,786 s each on 32 vCPUs (AMD EPYC, Intel Xeon).", "PBEsol transmission in our DFT code, 2 runs (132 atoms): 87 to 114 s each on one H100.", "r²SCAN relaxation of a bicrystal and its third vector, in our DFT code, 2 runs (72 atoms): 127 to 166 s each on 16 vCPUs (Intel Xeon).", "r²SCAN relaxation between two leads, in our DFT code (90 atoms): 12 s on one H100.", "LAK transmission in our DFT code (132 atoms): 126 s on one H100."]}